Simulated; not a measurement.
{"formula": "ScNiPtAl", "space_group": "F-43m", "property": "relaxed structure and formation energy", "method": {"name": "r²SCAN", "program": "dft", "known_error": "On magnetic metals in our tests, it missed measured formation enthalpies by 0.08 eV per atom and volumes by 2% on average. Its competing phases and elements may have used any of our builds. Put on one zero, their energies agreed within 0.13 meV per atom in nine of ten, but about one magnetic run in fifty ended in another state."}, "notes": ["A learned potential took the relaxation's first steps, and DFT finished it. No distortion of lower symmetry was looked for, except any that an order of spins or orbitals brings, so the crystal may be unstable against one.", "The values with spin–orbit coupling rest on a further run, with no atom moved and the spins started along c. All the others leave it out.", "The hull is built from a list of measured and predicted phases of these elements, in the same method. Most of those were relaxed by a learned potential and then loosely by DFT, which in a few left the potential's cell as it was.", "In our tests the cohesive energies of 22 transition metals missed by 0.4 eV per atom on average, and a compound carries its elements' errors in proportion.", "The states at the Fermi level are averaged over about 0.1 eV.", "The formation energy is relative to hcp Sc (ferromagnetic in r²SCAN, unlike the real metal; the moments lower that metal by about 40 meV per Sc atom), ferromagnetic fcc Ni, fcc Pt and fcc Al.", "Our list of phases has no other structure of this formula, so none was compared."], "caution": "Some of these results are doubtful; see the notes after them.", "values": {"formation_energy_eV_per_atom": -0.931, "energy_above_hull_meV_per_atom": 67, "cohesive_energy_eV_per_atom": 5.42, "band_gap_eV": 0.0, "states_at_fermi_level_per_eV_per_atom": 0.34, "unenhanced_sommerfeld_coefficient_mJ_per_K2_per_mol_of_atoms": 0.81, "density_g_per_cm3": 9.1, "volume_Å3_per_atom": 14.85, "magnetic_order": "antiferromagnetic", "kind_of_order_is_decided_in_this_method": true, "net_moment_μB_per_formula_unit": 0.0, "formation_energy_with_spin_orbit_eV_per_atom": -0.922, "band_gap_with_spin_orbit_eV": 0.0, "states_at_fermi_level_with_spin_orbit_per_eV_per_atom": 0.32, "dimensions_of_bonding": 3, "is_polar": false, "nearest_neighbours_Å": {"Ni–Al": 2.68, "Sc–Ni": 2.68, "Sc–Pt": 2.68}, "neighbours": {"Sc": "4 Ni at 2.68 Å, 4 Pt at 2.68 Å and 6 Al at 3.10 Å", "Ni": "4 Al at 2.68 Å, 4 Sc at 2.68 Å and 6 Pt at 3.10 Å", "Pt": "4 Sc at 2.68 Å, 4 Al at 2.68 Å and 6 Ni at 3.10 Å", "Al": "4 Ni at 2.68 Å, 4 Pt at 2.68 Å and 6 Sc at 3.10 Å"}, "lowest_mixture_of_other_formulas": [{"formula": "NiAl", "space_group": "Pm-3m", "share_of_atoms": 0.5, "formation_energy_eV_per_atom": -0.676, "structure_is_from": "the Materials Project"}, {"formula": "ScPt", "space_group": "Cmcm", "share_of_atoms": 0.5, "formation_energy_eV_per_atom": -1.32, "structure_is_from": "OQMD"}], "energy_above_that_mixture_meV_per_atom": 67}, "structure": {"cell": {"a": 6.194}, "sites": [["Sc", "4a", 0, 0, 0], ["Ni", "4c", 0.25, 0.25, 0.25], ["Pt", "4d", 0.75, 0.75, 0.75], ["Al", "4b", 0.5, 0.5, 0.5]], "relaxed_in": "r²SCAN", "before_relaxation": {"source": "a calculated one from the Open Quantum Materials Database", "space_group": "F-43m", "cell": {"a": 6.237}, "sites": [["Sc", "4a", 0, 0, 0], ["Ni", "4c", 0.25, 0.25, 0.25], ["Pt", "4d", 0.75, 0.75, 0.75], ["Al", "4b", 0.5, 0.5, 0.5]]}}, "notes_on_the_results": {"notes": ["The ScPt in the mixture lies 15 meV per atom below a measured form, which is in space group Pm-3m (COD 1523662).", "Only some starts reach its moments, and DFT often gives such a metal moments that the real one lacks, so this one's may not be real."]}, "run_times": {"relaxation_and_ground_state": ["The learned potential PET-OMat, first guess at the structure, which DFT may not use (4 atoms): 7 s on 4 vCPUs (AMD EPYC).", "r²SCAN single point, 8 runs: from 5 s (4 atoms, 8×8×8 k-mesh, light settings) to 17 s (8 atoms, 256 k-points, spin-polarised, light settings) on 4 vCPUs (AMD EPYC), summing to 74 s.", "r²SCAN single point (8 atoms, 2,048 k-points, spin-polarised): 20 s on 16 vCPUs (AMD EPYC).", "r²SCAN relaxation, 4 runs (4 atoms): from 6 s (9×9×9 k-mesh, 2 steps) to 18 s (16×16×16 k-mesh, 4 steps) on 4 vCPUs (AMD EPYC), summing to 48 s.", "r²SCAN single point with band energies (8 atoms, 2,048 k-points, bands at 180 k-points, spin-polarised): 24 s on 16 vCPUs (AMD EPYC).", "r²SCAN single point with density of states (8 atoms, 196 k-points, 1,568-point k-mesh for the density of states, spin-polarised): 14 s on 16 vCPUs (AMD EPYC).", "r²SCAN+SOC single point with density of states (8 atoms, 196 k-points, 1,568-point k-mesh for the density of states): 75 s on 16 vCPUs (AMD EPYC).", "Together these used 44 vCPU-minutes."]}}